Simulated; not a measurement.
{"formula": "MoTeSe", "space_group": "R3m", "property": "relaxed structure and formation energy", "method": {"name": "r²SCAN+rVV10", "program": "our DFT code", "known_error": "On layered crystals in our tests, it missed measured formation enthalpies by 0.08 eV per atom and volumes by 1.9% on average. Its competing phases and elements may have used any of our builds. Put on one zero, their energies agreed within 0.13 meV per atom in nine of ten, but about one magnetic run in fifty ended in another state."}, "notes": ["A learned potential took the relaxation's first steps, and DFT finished it. No distortion of lower symmetry was looked for, except any that an order of spins or orbitals brings, so the crystal may be unstable against one.", "The values with spin–orbit coupling rest on a further run, with no atom moved. All the others leave it out.", "The hull is built from a list of measured and predicted phases of these elements, in the same method. Most of those were relaxed by a learned potential and then loosely by DFT, which in a few left the potential's cell as it was.", "In our tests the cohesive energies of 22 transition metals missed by 0.4 eV per atom on average, and a compound carries its elements' errors in proportion.", "The formation energy is relative to bcc Mo, trigonal Te and trigonal Se.", "Without spin–orbit coupling, a narrow gap in r²SCAN+rVV10 of a compound of Sb, Te, Hg or Tl can be too wide as well as too narrow."], "caution": "Some of these results are doubtful; see the notes after them.", "values": {"formation_energy_eV_per_atom": -0.505, "energy_above_hull_meV_per_atom": 25, "cohesive_energy_eV_per_atom": 4.24, "band_gap_eV": 0.83, "gap_is_direct": false, "least_direct_gap_eV": 1.37, "density_g_per_cm3": 7.29, "volume_Å3_per_atom": 22.98, "magnetic_order": "none", "formation_energy_with_spin_orbit_eV_per_atom": -0.499, "band_gap_with_spin_orbit_eV": 0.81, "least_direct_gap_with_spin_orbit_eV": 1.24, "dimensions_of_bonding": 2, "is_polar": true, "nearest_neighbours_Å": {"Mo–Se": 2.54, "Mo–Te": 2.71}, "neighbours": {"Mo": "3 Se at 2.54 Å and 3 Te at 2.71 Å [MoSe₃Te₃ trigonal prism]", "Te": "3 Mo at 2.71 Å", "Se": "3 Mo at 2.54 Å"}, "shortest_distances_of_other_pairs_Å": {"Mo–Mo": 3.43}, "lowest_mixture_of_other_formulas": [{"formula": "MoTe2", "space_group": "P6_3/mmc", "share_of_atoms": 0.5, "formation_energy_eV_per_atom": -0.306, "structure_is_from": "the Materials Project"}, {"formula": "MoSe2", "space_group": "R3m", "share_of_atoms": 0.5, "formation_energy_eV_per_atom": -0.754, "structure_is_from": "the Materials Project"}], "energy_above_that_mixture_meV_per_atom": 25}, "structure": {"cell": {"a": 3.426, "c": 20.349}, "sites": [["Mo", "3a", 0, 0, 0], ["Te", "3a", 0, 0, 0.4245], ["Se", "3a", 0, 0, 0.2547]], "relaxed_in": "r²SCAN+rVV10", "before_relaxation": {"source": "a calculated one from the Open Quantum Materials Database", "space_group": "R3m", "cell": {"a": 3.435, "c": 20.805}, "sites": [["Mo", "3a", 0, 0, 0], ["Te", "3a", 0, 0, 0.4233], ["Se", "3a", 0, 0, 0.2556]]}}, "repeats": [{"of": "relaxation and ground state", "report": ["VASP relaxed MoTeSe again in r²SCAN+rVV10, from our DFT code's structure but with its own starting spins, with VASP's own PAW files and energies of the elements. Our DFT code's values are in brackets.", "It has space group R3m, with a = 3.428 Å (3.426 Å), c = 20.394 Å (20.349 Å), and no atom shifted by more than 0.003 Å within the cell.", "Formation energy: −0.502 eV per atom (−0.505).", "Volume: 23.07 Å³ per atom (22.98).", "Gap: 0.83 eV (0.83)."], "run_times": {"this_calculation": ["The learned potential PET-OMat, finite-difference Hessian to precondition DFT's relaxation, 2 runs (3 atoms): 11 to 12 s each on 4 vCPUs (AMD EPYC)."]}}], "notes_on_the_results": {"notes": ["Through its 3 Te and 3 Se, Mo shares edges with 6 Mo.", "The strongest bonds, judged by their lengths, form layers, and the shortest contact between those is Te–Se at 3.87 Å.", "Another structure of this formula, one from the Materials Project in space group P-3m1, lies 4 meV per atom above the crystal, which counts as a tie, and has nearly the same volume.", "No moments survive from a start with parallel spins.", "The band gap is indirect, from the zone-boundary point k = (0, 0, 1.5) to a point near k = (0.2, 0.2, 0). The least direct gap lies at a point near k = (0.33, 0.33, 0.56). Here k is in the reciprocal axes of the conventional cell."]}, "run_times": {"relaxation_and_ground_state": ["The learned potential PET-MAD, first guess at the structure, which DFT may not use (3 atoms): 10 s on 4 vCPUs (Intel Xeon).", "Our DFT code, r²SCAN+rVV10 single point, 3 runs (3 atoms): from 6 s (256 k-points) to 8 s (784 k-points) on 4 vCPUs (AMD EPYC), summing to 22 s.", "Our DFT code, r²SCAN+rVV10 relaxation, 3 runs (3 atoms): from 8 s (338 k-points, 4 steps) to 12 s (578 k-points, 4 steps) on 4 vCPUs (AMD EPYC), summing to 31 s.", "Our DFT code, r²SCAN+rVV10 single point with band energies, 3 runs (3 atoms, 432 k-points): from 7 s (bands at 33 k-points) to 11 s (bands at 209 k-points) on 4 vCPUs (AMD EPYC), summing to 25 s.", "Our DFT code, r²SCAN+rVV10+SOC single point with band energies (3 atoms, 256 k-points, bands at 12 k-points): 11 s on 4 vCPUs (AMD EPYC).", "Together these used 6.6 vCPU-minutes."]}}